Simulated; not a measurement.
{"formula": "Cs2Hg3S4", "space_group": "Ibam", "property": "an insulator's quasiparticle gap, as photoemission measures it", "method": {"name": "G₀W₀, starting from the crystal as relaxed in r²SCAN+rVV10", "program": "dft", "settings": {"start": "PBE"}, "as_run": ["G₀W₀ from PBE, by the DFT code, on the structure that r²SCAN+rVV10 relaxed in the DFT code, with the screening's full dependence on frequency and without spin–orbit coupling or phonons."], "by_quantity": ["band gap, least direct gap: G₀W₀ from PBE"], "in_general": "One step of many-body perturbation theory corrects a starting functional's band edges for screened exchange and correlation. Excitons, phonons and spin–orbit coupling, which usually lower absorption edges, are left out. Started from r²SCAN it averaged 0.1 eV above 24 simple solids' measured gaps, and started from HSE06 0.3, scattering by 0.2. From r²SCAN, shallow filled d levels left gaps too narrow, by 1.4 eV in CuCl and 0.5 in ZnO, probably partly because our basis is incomplete. The DFT code calculates the quasiparticle levels. Our own scripts extrapolate them in plane waves and k-points, interpolate the corrections onto the crystal's denser bands, and for heavy atoms may estimate spin–orbit coupling from its effect in r²SCAN.", "caveats": ["One step of GW depends on its start. From PBE it usually leaves gaps too narrow, most with shallow filled d levels, or where it more than doubles PBE's gap."]}, "notes": ["G₀W₀ from PBE, by the DFT code, on the structure that r²SCAN+rVV10 relaxed in the DFT code, with the screening's full dependence on frequency and without spin–orbit coupling or phonons."], "structure": {"cell": {"a": 6.252, "b": 11.627, "c": 14.379}, "sites": [["Cs", "8j", 0.2407, 0.3799, 0], ["Hg", "4a", 0, 0, 0.25], ["Hg", "8g", 0, 0.3431, 0.25], ["S", "16k", 0.2215, 0.1326, 0.1414]], "relaxed_in": "r²SCAN+rVV10", "starting_structure": "a measured one from the Crystallography Open Database"}, "values": {"band_gap_by_G₀W₀_from_PBE_in_eV": 3.03, "least_direct_gap_by_G₀W₀_from_PBE_in_eV": 3.03, "excess_of_the_least_direct_gap_over_the_band_gap_by_G₀W₀_from_PBE_in_eV": 0}, "notes_on_the_results": {"notes": ["Band gap by G₀W₀: 3.03 eV, direct, at Γ. Other k-points, in another valley or along a flat band, lie so near an edge in energy that whether the gap is direct is too close to tell. Taken at face value, the valence band is 0.02 eV lower at a point near k = (0.26, 0, 0.11) than at Γ. Here k is in the reciprocal axes of the conventional cell.", "In PBE, G₀W₀'s two edge states lie 1.90 eV apart. With bare exact exchange in place of PBE's exchange and correlation they would lie 8.6 eV apart, so screening takes back 5.6 eV. The quasiparticles' weights Z are 0.74 at the top and 0.79 at the bottom.", "Convergence: 16 k-points, with the screening and the empty bands cut off at 100 eV, give an unconverged 2.95 eV. Extrapolating the mesh, from 4 and 16 points, changes that by +0.01 eV. Extrapolating the basis, by runs with harder PAW files and cutoffs of up to 260 eV on a coarser mesh, and by a remainder that is fitted to higher cutoffs in small cells, changes it by +0.08 eV. The numerical error is about ±0.05 eV, mostly from the basis.", "Spin–orbit coupling changes r²SCAN's gap by under 0.02 eV."], "on_the_method": {"caveats": ["The numerical error is about ±0.05 eV, mostly from the basis."], "uncertainty_of_the_calculation": {"band gap": "0.05 eV"}}}, "run_times": {"this_calculation": ["G₀W₀@PBE quasiparticle energies with their ground state, 2 runs (18 atoms, 1,289 bands, 100 eV screening cutoff): 4.2 min (3 k-points) and 7.0 min (4 k-points) on 4 vCPUs (AMD EPYC).", "G₀W₀@PBE quasiparticle energies with their ground state, 3 runs (18 atoms): from 93 s (3 k-points, 1,379 bands, 105 eV screening cutoff) to 12 min (16 k-points, 1,289 bands, 100 eV screening cutoff) on 16 vCPUs (AMD EPYC), summing to 19 min.", "G₀W₀@PBE quasiparticle energies with their ground state (18 atoms, 3 k-points, 5,078 bands, 260 eV screening cutoff): 13 min on 60 vCPUs (AMD EPYC).", "r²SCAN+rVV10 single point with band energies (18 atoms, 24 k-points, bands at 4 k-points): 16 s on 4 vCPUs (AMD EPYC).", "r²SCAN single point, 2 runs (18 atoms): 14 s (24 k-points) and 23 s (80 k-points) on 4 vCPUs (AMD EPYC).", "r²SCAN single point with band energies, 2 runs (18 atoms, 24 k-points): 8 s (bands at 59 k-points) and 9 s (bands at 19 k-points) on 16 vCPUs (AMD EPYC).", "r²SCAN single point with band energies (18 atoms, 24 k-points, bands at 1 k-point): 9 s on 4 vCPUs (AMD EPYC).", "r²SCAN+SOC single point with band energies (18 atoms, 24 k-points, with a search for the band edges over many further k-points): 27 s on 16 vCPUs (Intel Xeon).", "Together these used 19 vCPU-hours."]}}